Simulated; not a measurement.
{"material": "amorphous Hf₀.₆Sc₀.₄O₁.₈ on 4H-SiC", "family": "amorphous insulators on GaN and silicon carbide", "design": {"channel": "4H-SiC", "host": "Hf", "guest": "Sc", "share": 0.4, "nitrogen": 0}, "what": "one cell of amorphous Hf₀.₆Sc₀.₄O₁.₈", "formula": "Hf21Sc14O63", "method": "Quenched from the melt with the learned potential PET-MAD, which also gave the vibrations, and relaxed with its cell in r²SCAN (our DFT code). The gap with vibrations is from one snapshot, so its difference from the gap at rest is noisy. A gap is at Γ. It passes over one filled level for every 20 anions, and up to as many empty ones that are spread over fewer than ten atoms. The optical permittivity is from r²SCAN in VASP.", "check_against_measurements": {"summary": "Barriers for holes were compared with 18 photoemission values from three groups, mostly of simple oxides on GaN. A change of insulator within one group's values was 0.63 eV off, against 1.03 eV for predicting no change, but among the metal oxides alone it was hardly better than predicting no change. Barriers for electrons failed the same check (1.6 eV off, no better than no change), and oxynitrides, the interface's own dipole and the other properties are unchecked.", "properties": {"barrier for holes": {"bar": "missed, with an error in a change of 0.63 eV, where 0.5 was allowed and predicting no change gives 1.03", "least_change_taken_as_resolved": "0.65 eV"}}, "failed": {"barrier for electrons": "an error in a change of 1.63 eV, against a bar of 0.50 and 1.60 for predicting no change"}}, "known_limit": "Against 12 measured cases on GaN and SiC, ten of this method's conduction edges were within about 0.8 eV, as often high as low. MgO's was about 3 eV too low, and that of an oxide of Al and Ti 1.5 eV too high. So a change in the barrier for electrons between insulators was no better than predicting none.", "caveats": ["By our own rule, a cell is partly crystallised if its cations' strongest Bragg peak is over half a perfect crystal's. Glassy ones have 0.15 to 0.4 of it, and some lie between.", "The hybrid's gaps of these glasses can miss those of real films by about 2 eV either way. Silica's is 9.9 eV against a measured 8.9 (Afanas'ev and Stesmans, 2000), and MgO's barriers on GaN are 2.3 eV for holes and 0.1 for electrons, against a measured 1.2 and 2.8 (Supardan and colleagues, 2019)."], "quench_ps": 13.8, "partly_crystallised": false, "density_g_cm3": 6.873, "optical_permittivity_zz": 3.986, "gap_ev": {"r2scan": 4.589, "hse06": 5.758, "dielectric_dependent_pbe0": 6.531, "dielectric_dependent_pbe0_with_vibrations": 6.272}, "cations": {"Hf": {"anions_around": 6.095, "median_bond_angstrom": 2.085}, "Sc": {"anions_around": 5.714, "median_bond_angstrom": 2.092}}, "largest_force_left_ev_angstrom": 0.056, "structure_from_learned_potential": {"lattice_angstrom": [[10.907, 0.0, 0.0], [0.0, 10.907, 0.0], [0.0, 0.0, 10.907]], "sites_fractional": [["Hf", 0.8045, 0.565, 0.6536], ["Hf", 0.785, 0.0929, 0.623], ["Hf", 0.9567, 0.5346, 0.3847], ["Sc", 0.2714, 0.5901, 0.4104], ["Sc", 0.4801, 0.0729, 0.3386], ["O", 0.8919, 0.8094, 0.61], ["O", 0.6806, 0.6698, 0.2132], ["Hf", 0.6106, 0.1708, 0.0996], ["O", 0.7601, 0.0651, 0.0621], ["O", 0.1541, 0.7388, 0.8053], ["O", 0.8657, 0.2519, 0.8939], ["O", 0.6343, 0.4334, 0.2569], ["O", 0.8814, 0.5279, 0.1218], ["Hf", 0.2944, 0.2535, 0.5581], ["O", 0.5603, 0.4193, 0.4696], ["O", 0.4554, 0.2102, 0.4666], ["O", 0.9245, 0.6567, 0.7827], ["O", 0.0815, 0.1577, 0.8931], ["Sc", 0.1155, 0.0369, 0.6532], ["O", 0.1817, 0.2676, 0.1789], ["Sc", 0.5949, 0.6888, 0.8737], ["O", 0.2524, 0.5489, 0.0912], ["Hf", 0.3316, 0.7924, 0.7858], ["O", 0.5658, 0.0073, 0.1929], ["Sc", 0.4701, 0.5338, 0.646], ["O", 0.8698, 0.4102, 0.7269], ["Sc", 0.5542, 0.2794, 0.6221], ["Hf", 0.544, 0.8303, 0.5818], ["O", 0.8131, 0.9028, 0.2496], ["O", 0.4808, 0.6558, 0.5113], ["O", 0.3568, 0.8461, 0.6113], ["O", 0.7583, 0.5376, 0.915], ["O", 0.7207, 0.2416, 0.5369], ["O", 0.0345, 0.0671, 0.3311], ["O", 0.2182, 0.6265, 0.5777], ["Sc", 0.6058, 0.6097, 0.376], ["Hf", 0.0712, 0.7123, 0.6438], ["O", 0.3168, 0.807, 0.9772], ["O", 0.9573, 0.1332, 0.6724], ["O", 0.1196, 0.5531, 0.3119], ["Hf", 0.1519, 0.0878, 0.1948], ["O", 0.9499, 0.7199, 0.3418], ["O", 0.8286, 0.0231, 0.457], ["O", 0.6236, 0.9941, 0.6172], ["Hf", 0.1371, 0.8697, 0.9666], ["Hf", 0.1939, 0.3878, 0.0461], ["Sc", 0.5612, 0.0435, 0.798], ["Hf", 0.8675, 0.074, 0.2544], ["O", 0.0478, 0.7077, 0.0327], ["O", 0.2334, 0.0806, 0.5135], ["Hf", 0.447, 0.3727, 0.3316], ["O", 0.222, 0.968, 0.797], ["O", 0.7251, 0.1979, 0.2693], ["O", 0.4157, 0.1402, 0.7273], ["O", 0.7253, 0.7917, 0.9585], ["O", 0.9821, 0.098, 0.1076], ["Sc", 0.675, 0.8446, 0.1339], ["Sc", 0.4032, 0.9546, 0.0917], ["O", 0.1197, 0.8733, 0.5601], ["O", 0.5135, 0.8603, 0.7961], ["O", 0.2431, 0.7621, 0.3362], ["O", 0.3153, 0.0154, 0.2733], ["O", 0.5401, 0.5766, 0.0149], ["O", 0.768, 0.5366, 0.4622], ["Hf", 0.7266, 0.3587, 0.8458], ["Sc", 0.0155, 0.2902, 0.7834], ["Hf", 0.6963, 0.5191, 0.1032], ["O", 0.7732, 0.008, 0.8014], ["O", 0.1804, 0.2302, 0.7017], ["O", 0.6825, 0.7063, 0.7059], ["O", 0.3955, 0.3717, 0.6566], ["O", 0.9775, 0.5652, 0.5627], ["O", 0.4287, 0.6359, 0.7879], ["O", 0.4653, 0.9193, 0.4337], ["O", 0.6353, 0.4556, 0.7021], ["O", 0.6549, 0.2087, 0.7605], ["O", 0.9111, 0.3616, 0.3582], ["Hf", 0.9493, 0.5753, 0.9567], ["Hf", 0.277, 0.9055, 0.4488], ["Hf", 0.2775, 0.1474, 0.863], ["Sc", 0.8253, 0.8286, 0.7987], ["O", 0.6583, 0.3351, 0.0204], ["O", 0.6746, 0.7778, 0.4504], ["O", 0.058, 0.4322, 0.923], ["O", 0.4258, 0.5549, 0.2857], ["O", 0.2469, 0.0416, 0.0232], ["O", 0.9744, 0.9135, 0.8852], ["Hf", 0.9048, 0.0802, 0.9393], ["Hf", 0.8402, 0.8405, 0.4321], ["O", 0.474, 0.2325, 0.2173], ["Hf", 0.7369, 0.3435, 0.3874], ["O", 0.4945, 0.0832, 0.9731], ["Sc", 0.0945, 0.7243, 0.219], ["Sc", 0.4038, 0.6448, 0.1109], ["O", 0.3101, 0.3074, 0.941], ["O", 0.2872, 0.3869, 0.4265], ["O", 0.1229, 0.8928, 0.1505], ["O", 0.4953, 0.8021, 0.1234]]}, "structure_after_r2scan": {"lattice_angstrom": [[11.395, -0.191, 0.027], [-0.191, 11.091, -0.222], [0.027, -0.222, 10.302]], "sites_fractional": [["Hf", 0.814, 0.5653, 0.668], ["Hf", 0.7793, 0.1015, 0.6461], ["Hf", 0.9447, 0.5395, 0.359], ["Sc", 0.2706, 0.5758, 0.4094], ["Sc", 0.4859, 0.0719, 0.3344], ["O", 0.9054, 0.8235, 0.617], ["O", 0.6602, 0.6708, 0.223], ["Hf", 0.6203, 0.1646, 0.0954], ["O", 0.7768, 0.0853, 0.0723], ["O", 0.1457, 0.7514, 0.7958], ["O", 0.8514, 0.2245, 0.852], ["O", 0.6386, 0.4329, 0.2646], ["O", 0.8831, 0.547, 0.1571], ["Hf", 0.3041, 0.2465, 0.5669], ["O", 0.5657, 0.4236, 0.4841], ["O", 0.465, 0.2135, 0.4654], ["O", 0.9289, 0.6622, 0.7983], ["O", 0.0649, 0.1884, 0.9068], ["Sc", 0.0874, 0.0466, 0.574], ["O", 0.191, 0.2588, 0.1879], ["Sc", 0.575, 0.7198, 0.8921], ["O", 0.2822, 0.5219, 0.0946], ["Hf", 0.3213, 0.7594, 0.7521], ["O", 0.5723, 0.0004, 0.1856], ["Sc", 0.493, 0.5258, 0.6681], ["O", 0.8767, 0.4129, 0.7262], ["Sc", 0.5595, 0.2823, 0.6255], ["Hf", 0.5411, 0.8412, 0.571], ["O", 0.8137, 0.9083, 0.2489], ["O", 0.4914, 0.6582, 0.5392], ["O", 0.3562, 0.8649, 0.601], ["O", 0.785, 0.5195, 0.9309], ["O", 0.727, 0.2532, 0.5568], ["O", 0.0286, 0.0751, 0.3639], ["O", 0.2278, 0.6511, 0.5844], ["Sc", 0.61, 0.6027, 0.3959], ["Hf", 0.0642, 0.7294, 0.6259], ["O", 0.3096, 0.839, 0.934], ["O", 0.9529, 0.1433, 0.6455], ["O", 0.1136, 0.5574, 0.3188], ["Hf", 0.1514, 0.0869, 0.2175], ["O", 0.9502, 0.7282, 0.3441], ["O", 0.8202, 0.0217, 0.4693], ["O", 0.6132, 0.0098, 0.6126], ["Hf", 0.1325, 0.8697, 0.9629], ["Hf", 0.1928, 0.3744, 0.0459], ["Sc", 0.5175, 0.0483, 0.7811], ["Hf", 0.8651, 0.0798, 0.2697], ["O", 0.0709, 0.7021, 0.043], ["O", 0.2456, 0.0815, 0.4757], ["Hf", 0.4575, 0.3669, 0.3365], ["O", 0.1476, 0.9926, 0.7529], ["O", 0.7186, 0.191, 0.2861], ["O", 0.3789, 0.1334, 0.7152], ["O", 0.7222, 0.7949, 0.9771], ["O", 0.9912, 0.0973, 0.1269], ["Sc", 0.6636, 0.8417, 0.1518], ["Sc", 0.4002, 0.9512, 0.0697], ["O", 0.1227, 0.8647, 0.5031], ["O", 0.5056, 0.8547, 0.7756], ["O", 0.2736, 0.7414, 0.3132], ["O", 0.329, 0.0089, 0.2532], ["O", 0.5545, 0.5662, 0.0122], ["O", 0.7713, 0.5385, 0.4667], ["Hf", 0.7345, 0.3509, 0.8477], ["Sc", 0.0049, 0.2904, 0.7636], ["Hf", 0.6982, 0.5203, 0.1068], ["O", 0.7901, 0.9975, 0.8021], ["O", 0.1618, 0.2369, 0.6758], ["O", 0.6953, 0.6944, 0.733], ["O", 0.4092, 0.3687, 0.67], ["O", 0.9752, 0.5803, 0.5573], ["O", 0.4219, 0.6293, 0.8057], ["O", 0.4735, 0.9079, 0.4092], ["O", 0.6456, 0.4476, 0.7169], ["O", 0.6304, 0.2012, 0.7785], ["O", 0.9048, 0.362, 0.3552], ["Hf", 0.958, 0.5744, 0.9715], ["Hf", 0.2894, 0.8981, 0.4252], ["Hf", 0.2299, 0.1358, 0.8461], ["Sc", 0.8271, 0.823, 0.8159], ["O", 0.6735, 0.3318, 0.0306], ["O", 0.681, 0.7778, 0.4618], ["O", 0.0536, 0.435, 0.9369], ["O", 0.4376, 0.5478, 0.3026], ["O", 0.2294, 0.0405, 0.0131], ["O", 0.9654, 0.9088, 0.9231], ["Hf", 0.9133, 0.0811, 0.9465], ["Hf", 0.8393, 0.8429, 0.4349], ["O", 0.4876, 0.2273, 0.2126], ["Hf", 0.7397, 0.3451, 0.3966], ["O", 0.5, 0.0754, 0.972], ["Sc", 0.1035, 0.7352, 0.2353], ["Sc", 0.4213, 0.6249, 0.1255], ["O", 0.2908, 0.2957, 0.9244], ["O", 0.3023, 0.3847, 0.4331], ["O", 0.1292, 0.8981, 0.1683], ["O", 0.4927, 0.7929, 0.0726]]}, "run_times": ["r²SCAN and HSE06 on the channel's crystal in our DFT code (8 atoms): 8 s on 16 vCPUs (Intel Xeon).", "melt, quench and vibrations of the glass with PET-MAD, 6 runs (98 atoms): 1,134 to 1,281 s each on 4 vCPUs (Intel Xeon).", "r²SCAN relaxation of the glass in our DFT code, 6 runs (98 atoms): 154 to 332 s each on 16 vCPUs (AMD EPYC, Intel Xeon).", "levels of the glass in our DFT code, once with HSE06 and twice with dielectric-dependent PBE0, 6 runs (98 atoms): 350 to 711 s each on 16 vCPUs (AMD EPYC, Intel Xeon).", "melt and quench of the insulator on the channel with PET-MAD, 10 runs (278 atoms): 705 to 1,762 s each on 16 vCPUs (AMD EPYC, Intel Xeon).", "r²SCAN relaxation of the stack in our DFT code, 10 runs (374 atoms): 239 to 683 s each on 16 vCPUs (Intel Xeon)."]}